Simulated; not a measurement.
{"formula": "Ca2InSbP", "space_group": "P2_1/m", "property": "plasma frequency and Fermi velocity", "method": {"name": "r²SCAN+rVV10", "program": "The DFT code and BoltzTraP2 26.3.1", "known_error": "In our tests on 28 metals, its plasma frequencies missed the measured ones by 13% in the median and were mostly too high, most of all in the magnets Fe and FeSn, at 1.7 and 2.6 times the measured."}, "notes": ["BoltzTraP2 interpolated the bands from 600 irreducible k-points. The sums over the Fermi surface are at 300 K, without spin–orbit coupling. The plasma frequency is Drude's, unscreened. All electrons are taken to have one mean free path λ, which isn't calculated. Correlations that make electrons heavier are left out."], "caution": "The crystal's structure or ground state is in some doubt; see the notes after the results.", "structure": {"cell": {"a": 8.214, "b": 4.296, "c": 8.736, "beta": 121.52}, "sites": [["Ca", "2e", 0.1347, 0.25, 0.433], ["Ca", "2e", 0.2844, 0.25, 0.9443], ["In", "2e", 0.4717, 0.25, 0.3729], ["Sb", "2e", 0.842, 0.25, 0.8542], ["P", "2e", 0.724, 0.25, 0.283]], "relaxed_in": "r²SCAN+rVV10", "starting_structure": "a calculated one from the Alexandria database"}, "values": {"plasma_frequency_eV": 4.08, "rms_fermi_velocity_1e5_m_per_s": 10.4, "resistivity_times_mean_free_path_1e-16_ohm_m2": 32.2, "lowest_plasma_frequency_eV": 0.74, "highest_plasma_frequency_eV": 5.14, "resistivity_times_mean_free_path_along_best_axis_1e-16_ohm_m2": 20.4, "resistivity_times_mean_free_path_along_worst_axis_1e-16_ohm_m2": 694}, "ground_state": {"method": "r²SCAN+rVV10", "program": "dft", "energy_above_hull_meV_per_atom": 86, "magnetic_order": "none"}, "notes_on_the_results": {"notes": ["The plasma frequency is 5.14 eV along [101], 4.79 along b and 0.74 at 4° from [10−1], with a root mean square of 4.08. On their own k-mesh, these sums have 0.15 states per eV and atom at the Fermi level.", "The resistivity times λ is 20.4 × 10⁻¹⁶ Ω m² along [101], 23.4 along b and 694 at 5° from [10−1], with a harmonic mean of 32.2.", "The remaining notes are on the crystal's structure and ground state.", "The crystal's relaxation moved far from the starting structure."]}, "run_times": {"this_property": ["r²SCAN+rVV10 single point with band energies, 5 runs (10 atoms, 168 k-points): from 7 s (bands at 91 k-points) to 43 s (bands at 600 k-points) on 16 vCPUs, summing to 1.9 min.", "BoltzTraP2, band interpolation and Boltzmann transport, 3 runs (10 atoms, 3 bands): from 6 s (600 irreducible k-points) to 7 s (225 irreducible k-points) on 4 vCPUs (Intel Xeon), summing to 20 s.", "Together these used 32 vCPU-minutes."]}}